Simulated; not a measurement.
{"formula": "AlTaO4", "space_group": "C2/m", "property": "Seebeck coefficient against doping and temperature", "of": {"carriers": "holes"}, "method": {"name": "Boltzmann equation at a constant relaxation time, on HSE06's bands with spin–orbit coupling, as our own script fitted them to its levels and r²SCAN's", "program": "The DFT code and BoltzTraP2 26.3.1"}, "notes": ["BoltzTraP2 interpolated the bands from 343 k-points that symmetry leaves distinct, and misses further points near the edges by about 1 meV.", "Each mass is that of one parabolic band with as many holes and the same conductivity or Seebeck coefficient.", "The values without an axis are for grains of all orientations side by side. In so low a symmetry the axes are the conductivity's principal ones, which are found anew at each doping and temperature.", "While one sign of carrier conducts, the coefficient depends on how the relaxation time changes with energy, and not on its length. The second set of values has scattering in proportion to the density of states, which in doped crystals missed measurements by more, nearly always falling short, and sometimes had the wrong sign.", "Doping only moves the Fermi level in the static crystal's bands, which is crude at 10²¹ per cm³. Phonon drag and polarons are left out, and whether the crystal can be so doped or so heated isn't calculated.", "The remaining notes are on the crystal's structure and ground state.", "A real form can lie above another if it is made at high pressure or temperature. DFT can also misrank two forms, as r²SCAN puts rutile above anatase, and hcp Co above bcc.", "In a wide-gap oxide of Ti, V, Nb, Ta, Mo or W, the gap in r²SCAN is typically 0 to 15% below the measured edge of absorption, by our tests."], "caution": "Some of these results are doubtful; see the notes after them.", "structure": {"cell": {"a": 12.131, "b": 3.779, "c": 6.457, "beta": 107.69}, "sites": [["Al", "4i", 0.2009, 0, 0.3208], ["Ta", "4i", 0.1057, 0, 0.7334], ["O", "4i", 0.0576, 0, 0.3646], ["O", "4i", 0.1413, 0, 0.026], ["O", "4i", 0.2623, 0, 0.642], ["O", "4i", 0.3585, 0, 0.2974]], "relaxed_in": "r²SCAN", "starting_structure": "a measured one from the Crystallography Open Database"}, "values": {"net_doping_per_cm3": [1e+18, 1e+19, 1e+20, 1e+21], "seebeck_coefficient_microvolt_per_K": {"300 K": [702, 504, 309, 134], "600 K": [796, 597, 400, 210], "900 K": [844, 645, 447, 253]}, "seebeck_coefficient_with_scattering_by_density_of_states_microvolt_per_K": {"300 K": [629, 431, 238, 80], "600 K": [733, 535, 338, 154], "900 K": [793, 595, 397, 207]}, "seebeck_coefficient_by_axis_microvolt_per_K": {"best conducting": {"300 K": [708, 510, 315, 142], "600 K": [800, 602, 404, 213], "900 K": [845, 646, 448, 252]}, "second": {"300 K": [701, 503, 308, 127], "600 K": [785, 587, 389, 197], "900 K": [834, 636, 438, 243]}, "third": {"300 K": [689, 491, 296, 133], "600 K": [809, 611, 414, 229], "900 K": [862, 664, 466, 271]}}, "conductivity_over_relaxation_time_1e18_per_ohm_m_s": {"300 K": [0.0083, 0.083, 0.82, 7.1], "600 K": [0.0062, 0.062, 0.61, 5.6], "900 K": [0.005, 0.05, 0.5, 4.7]}, "conductivity_over_relaxation_time_by_axis_1e18_per_ohm_m_s": {"best conducting": {"300 K": [0.01, 0.1, 1.0, 9.2], "600 K": [0.0081, 0.081, 0.8, 7.5], "900 K": [0.0066, 0.066, 0.66, 6.3]}, "second": {"300 K": [0.01, 0.1, 1.0, 8.9], "600 K": [0.0073, 0.073, 0.72, 6.5], "900 K": [0.0056, 0.056, 0.55, 5.2]}, "third": {"300 K": [0.0043, 0.042, 0.41, 3.3], "600 K": [0.0031, 0.031, 0.31, 2.9], "900 K": [0.0027, 0.027, 0.27, 2.6]}}, "fermi_level_below_the_valence_band_top_eV": {"300 K": [-0.15, -0.09, -0.02, 0.05], "600 K": [-0.36, -0.24, -0.12, 0.01], "900 K": [-0.59, -0.41, -0.23, -0.05]}, "conductivity_mass_in_electron_masses": {"300 K": [3.4, 3.4, 3.4, 4.0], "600 K": [4.6, 4.6, 4.6, 5.0], "900 K": [5.7, 5.7, 5.7, 6.0]}, "seebeck_mass_in_electron_masses": {"300 K": [5.0, 5.0, 5.1, 5.2], "600 K": [5.2, 5.2, 5.2, 5.2], "900 K": [5.0, 5.0, 5.0, 5.0]}, "highest_power_factor_over_relaxation_time_1e10_W_per_m_K2_s": {"300 K": 13, "600 K": 25, "900 K": 30}, "doping_at_that_power_factor_per_cm3": {"300 K": 7e+20, "600 K": 1e+21, "900 K": 1e+21}, "seebeck_coefficient_at_that_power_factor_microvolt_per_K": {"300 K": 155, "600 K": 210, "900 K": 253}, "gap_of_these_bands_eV": 5.78}, "ground_state": {"method": "r²SCAN", "program": "dft", "energy_above_hull_meV_per_atom": 7, "magnetic_order": "none"}, "notes_on_the_results": {"notes": ["The bands are r²SCAN's, corrected by a fit to HSE06's own levels at 53 k-points. Near the edges the fit misses a point that is left out of it by about 2 meV, on average.", "The bands have a gap of 5.78 eV, against a gap of 4.66 eV in r²SCAN with spin–orbit coupling.", "Within 0.3 eV of their top, the valence bands have maxima at a point near k = (0.99, 0.42, −0.5) (2 valleys) and at a point near k = (0.24, 0.54, −0.2) (2 valleys, 0.17 eV lower). Here k is in the reciprocal axes of the conventional cell. Valleys with a barrier of under 15 meV between them count as one.", "The highest power factor is sought among the dopings of 10¹⁷ to 10²¹ per cm³ that give the coefficient the carriers' own sign, and leave the Fermi level within 0.5 eV of the gap. At 600 and 900 K it is still rising at one of those limits.", "The remaining notes are on the crystal's structure and ground state.", "The crystal lies 7 meV per atom above another structure of this formula, a measured one (COD 9004254) in space group Pbcn."], "on_the_method": {"known_error": "In our only tests with gaps over 1 eV in r²SCAN, on three oxides and TiCoSb, whose gaps reach 2.2 eV, it fell short of all 14 measured coefficients, typically by a third."}}, "run_times": {"this_property": ["r²SCAN+SOC single point with band energies, 5 runs (12 atoms, 72 k-points): from 8 s (bands at 13 k-points) to 18 s (bands at 135 k-points) on 16 vCPUs (AMD EPYC), summing to 60 s.", "Gaussian-process model of a hybrid's correction to the bands, 3 runs: 1 to 2 s each on 4 vCPUs (AMD EPYC), summing to 5 s.", "HSE06+SOC single point with band energies, 2 runs (12 atoms, 36 k-points, light settings): 84 s (bands at 18 k-points) and 85 s (bands at 22 k-points) on 16 vCPUs (AMD EPYC).", "BoltzTraP2, band interpolation and Boltzmann transport (12 atoms, 11 bands, 343 irreducible k-points): 4 s on 4 vCPUs (AMD EPYC).", "BoltzTraP2, band interpolation and search for valleys (12 atoms, 11 bands, 343 irreducible k-points): 2 s on 4 vCPUs (AMD EPYC).", "Together these used 62 vCPU-minutes."]}}